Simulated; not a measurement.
{"formula": "La2IrZn2", "space_group": "C2/m", "property": "Mössbauer parameters", "of": {"nucleus": "193Ir"}, "method": {"name": "r²SCAN", "program": "dft", "known_error": "These runs use's own PAW data, which differ from the ground state's."}, "notes": ["Spin–orbit coupling is left out, which can move the gradients at and beside Ir. In our tests it moved some heavy elements' by next to nothing, and Bi's in Bi₂Se₃ by over half."], "structure": {"cell": {"a": 11.48, "b": 4.003, "c": 12.065, "beta": 117.8}, "sites": [["La", "4i", 0.0771, 0, 0.3615], ["La", "4i", 0.2095, 0, 0.1211], ["Ir", "4i", 0.273, 0, 0.6957], ["Zn", "4i", 0.3818, 0, 0.4142], ["Zn", "4i", 0.4916, 0, 0.1132]], "relaxed_in": "r²SCAN", "starting_structure": "a calculated one from the Alexandria database"}, "values": {"sites": {"Ir": {"isomer_shift_mm_per_s": 2.03, "quadrupole_splitting_mm_per_s": -6.03, "Vzz_1e21_V_per_m2": -37.7, "asymmetry": 0.47, "Vzz_axis": "towards a neighbouring Zn"}}}, "ground_state": {"method": "r²SCAN", "program": "dft", "energy_above_hull_meV_per_atom": 12, "magnetic_order": "none"}, "notes_on_the_results": {"notes": ["The parameters are for atoms at rest. Velocities are for the γ ray of 73 keV. The splitting has the sign of eQVzz, for the ground level's tabulated quadrupole moment Q of +751 mb (Stone, IAEA, INDC(NDS)-0833, 2021).", "By Löwdin's projections in the DFT code, Ir's d orbitals hold 8.25 electrons, and dxy + dx²−y² − (dxz + dyz)/2 − dz² is −0.02, with z along the axis of Vzz. These counts move charge from anions to cations, so they compare only between sites with like neighbours, and to about 0.03 electron. A positive imbalance makes Vzz more positive, but uneven p orbitals, which aren't counted, often outweigh it.", "The isomer shift is against Ir metal, from the density at the nucleus by a straight line that is fitted to the measured shifts of 7 sites. So few sites make the known error itself unsure, and five of them are complex ions, which we calculated in salts of our own choice."]}, "run_times": {"this_property": ["r²SCAN single point with electric field gradients (10 atoms, 1,600 k-points): 31 s on 16 vCPUs (AMD EPYC).", "r²SCAN single point with electric field gradients on a coarser k-mesh as a check (10 atoms, 960 k-points): 2.6 min on 4 vCPUs (Intel Xeon).", "r²SCAN single point (10 atoms, 384 k-points): 19 s on 16 vCPUs (AMD EPYC).", "Together these used 24 vCPU-minutes."]}}